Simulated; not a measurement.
{"formula": "Na2ZnGe2Se6", "space_group": "I4/mcm", "property": "relaxed structure and ground state", "method": {"name": "AM05", "program": "VASP 6.6.1", "in_general": "The crystal is relaxed with density functional theory in VASP, a plane-wave PAW code, using AM05, a GGA functional, with spin. DFT starts from a learned potential's guess (PET-MAD or PET-OMat) where that lies near the starting structure, and from the starting structure too where the guess goes far. A few collinear magnetic orders are tried wherever a moment survives, and the relaxation keeps the starting symmetry unless such an order lowers it. All this is at 0 K, for perfectly ordered crystals, without zero-point energy, spin–orbit coupling, a Hubbard U or long-range dispersion forces. VASP gives the energies, forces and stresses, and our own optimiser moves the atoms and the cell, with the stress corrected for the finite cutoff."}, "structure": {"cell": {"a": 7.895, "c": 18.784}, "sites": [["Na", "8f", 0, 0, 0.1216], ["Zn", "4b", 0, 0.5, 0.25], ["Ge", "8g", 0, 0.5, 0.085], ["Se", "8h", 0.1615, 0.6615, 0], ["Se", "16l", 0.1656, 0.6656, 0.3381]], "relaxed_in": "AM05", "starting_structure": "a measured one from the Crystallography Open Database", "before_relaxation": {"space_group": "I4/mcm", "cell": {"a": 7.757, "c": 18.734}, "sites": [["Na", "8f", 0, 0, 0.1171], ["Zn", "4b", 0, 0.5, 0.25], ["Ge", "8g", 0, 0.5, 0.0853], ["Se", "8h", 0.1623, 0.6623, 0], ["Se", "16l", 0.1683, 0.6683, 0.3386]]}}, "values": {"volume_Å3_per_atom": 26.61, "density_g_per_cm3": 4.14, "formation_energy_eV_per_atom": -0.61, "band_gap_eV": 1.4, "least_direct_gap_eV": 1.5, "magnetic_order": "none"}, "measured": ["Measured at an unlisted temperature: a = 7.757 Å and c = 18.734 Å (Zhou et al., Dalton Transactions, 2016; COD 7038847). The relaxed volume is 3.9% larger. In the measured cell, the relaxed fractional coordinates put every atom within 0.09 Å of its measured place."], "notes_on_the_results": {"notes": ["Relaxed Na₂ZnGe₂Se₆: space group I4/mcm, 22 atoms in the primitive cell, 26.61 Å³ per atom, 4.14 g/cm³", "Neighbours: Na has 8 Se (4 at 3.04 and 4 at 3.74 Å). Zn has 4 Se at 2.48 Å [ZnSe₄ tetrahedron, angles 96 to 116°]. Ge has 4 Se (2 at 2.35 and 2 at 2.41 Å) [GeSe₄ tetrahedron, angles 97 to 114°]. Se1 has 2 Ge at 2.41 Å (83° apart) and 4 Na at 3.74 Å. Se2 has 1 Ge at 2.35 Å, 1 Zn at 2.48 Å (Ge–Se–Zn 80°) and 2 Na at 3.04 Å. The shortest Zn–Ge distance is 3.10 Å and Ge–Ge 3.19 Å.", "Formation energy: −0.610 eV per atom, from bcc Na (space group Im-3m), hcp Zn (space group P6_3/mmc), Ge (space group Fd-3m) and trigonal Se (space group P3_121).", "Magnetism: no moments survive from a start with parallel spins.", "Band gap (AM05): 1.40 eV, indirect, from a point near k = (0.24, 0.24, 0) to the zone-boundary point k = (0, 0, 1). The least direct gap is 1.50 eV, at the zone-boundary point k = (0, 0, 1). Here k is in the reciprocal axes of the conventional cell."]}, "run_times": {"this_calculation": ["VASP, AM05 single point, 2 runs (22 atoms): 69 s (32 k-points) and 73 s (9 k-points, spin-polarised, light settings) on 32 vCPUs.", "The learned potential PET-OMat, finite-difference Hessian to precondition DFT's relaxation (22 atoms): 9 s on 4 vCPUs (AMD EPYC).", "VASP, AM05 relaxation (22 atoms, 9 k-points, 3 steps): 60 s on 32 vCPUs (Intel Xeon).", "VASP, AM05 single point with band energies (22 atoms, 16 k-points, bands at 57 k-points): 5.5 min on 32 vCPUs (AMD EPYC).", "Together these used 4.8 vCPU-hours."]}}